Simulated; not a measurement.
{"property": "core-level binding energies and their shifts (XPS)", "surface": "amorphous Al₂O₃ with 7.2 OH per nm²", "species": "H2O2 (hydrogen peroxide), adsorbed whole. No atom of it is within bonding distance of the surface. It donates 2 hydrogen bonds and accepts 3 hydrogen bonds.", "structure_from": "r²SCAN+rVV10 in our DFT code relaxed it, after a search with a learned potential. It's the lowest structure found in which the adsorbate stays whole, and its reactions, which may lead lower, weren't searched for. In that functional it lies at -1.35 eV from the clean slab and the free adsorbate.", "series": ["Core levels after adsorption of oxidants on amorphous Al₂O₃ with 7.2 OH per nm², changing the oxidant", "Core levels after adsorption of H2O2 on hydroxylated amorphous oxides, changing the oxide"], "slab": "The slab was cut from a glass that the learned potential PET-MAD-S 1.6 quenched from the melt, and that r²SCAN+rVV10 relaxed to zero stress. Its lower part is held, and carries three split water molecules. That potential placed the water, and annealed the slab, and r²SCAN+rVV10 then chose among several forms. Here its cell has 36 Al, 63 O and 16 H in all, on 1.11 nm², which makes 0.90 of the added species per nm². This is one patch of 1.1 nm² of one glass, whose sites differ from each other and from other patches'. The clean face is metastable, as a rearranged form of a slab of 111 atoms lies about 1.0 eV lower in r²SCAN+rVV10.", "definition": "A binding energy is the energy that takes one electron out of that atom's core shell, with the other electrons relaxed and the nuclei held, as in the main line of an X-ray photoelectron spectrum (XPS). It counts from the clean face's vacuum level, with the substrate's own lines held where they are on the clean face, as spectra are aligned in practice. A measured spectrum counts from the sample's Fermi level, and so lies several eV lower, so it's the distances between the lines here, the substrate's included, that compare with one. A shift is this line less the other, so that a positive one is a higher binding energy. Its initial-state part is the change in the depth of the shell's Kohn–Sham level without a hole, and its final-state part is the rest, which is negative where the hole is better screened. Satellites, multiplets and vibrations are left out.", "method": "Plane-wave PAW DFT in VASP 6.6.1, in r²SCAN, HSE06 and PBEsol, all on that one structure, with a cutoff of 450 eV, real-space projectors, Gaussian smearing of 0.05 eV, the Γ point, and the Coulomb kernel cut off across the vacuum. The PAW files are Al_GW, O and H. Each energy is the difference of two self-consistent total energies, with and without the hole (ΔSCF). The hole is spherical and has no spin, and the rest of the core is frozen. The runs have no spin. The electron leaves the slab. Our own classical correction turns the thin slab, with a hole in every cell, into a thick solid with one hole. It treats the hole as a charge in a layered dielectric (after Komsa and Pasquarello, Phys. Rev. Lett. 110, 095505, 2013), whose permittivity is the slab's own answer to a field in r²SCAN. With a hole the bands' fillings are held, with few or no empty bands, so VASP's warnings of too few bands and of their order are expected. The energy is minimised until a step gains under 3 meV, or for at most 16 steps (twice, if those still gain over 30), in PBEsol from the ground state's orbitals, and then in each other functional from the last one's. That aims at the state which grows out of the ground state, though where the hole pulls an empty level down, electrons can drift into it. Charges are Bader's, from critic2, and count the hole's own. They're only a rough guide to a shift, since a hole makes its atom's basin swell, and the border between two atoms of one element moves easily. So a species' gain of Bader electrons overstates what the hole draws from the slab, most of all where its atom is bonded to the surface. A bond here is a distance within about 0.4 Å of the sum of two covalent radii.", "scale": "The calculation gives only differences, so each functional is made to match one measured line of each element, which no shift depends on: O 1s at 539.9 eV in H2O gas (as given by Ozaki et al., 2016); Al 2p3/2 at 72.7 eV from the Fermi level in aluminium (as given by Preobrajenski et al., 2021), with HSE06 made to match r²SCAN on AlCl3 gas instead. ", "known_errors": "Our lab check was on OH, water and small molecules on oxides, half of them on TiO₂. r²SCAN missed 14 measured shifts between two lines of one element in one sample by 0.30 eV on average, or 11% of their mean size (HSE06 by 0.31 eV and PBEsol by 0.29 eV), and by 1.1 at most, and had the right sign in 14 of the 14 of 0.2 eV or more. It missed 4 distances between lines of unlike elements by 0.34 eV on average, or 0.16% (HSE06 by 0.26 eV and PBEsol by 0.53 eV), and by 0.5 at most. That met our own marks. The scale of Al is set in a metallic crystal, and carries over to other materials less well. On such scales r²SCAN's binding energies of gases were off from measurements by -0.1 to +0.1 eV for Sn, -1.2 to -0.3 eV for Ti, -1.1 to -0.3 eV for Cr, +0.3 to +0.4 eV for Fe and +0.2 to +0.9 eV for Co (at most 0.3%), and no other element was tested. A distance between such a line and another element's has that error too, and shifts between like compounds should be surer. On the molecules by which we chose the PAW files, r²SCAN's shifts differed on average from those of all-electron PySCF, whose whole core relaxes, by 0.03 eV for O (2%; 8 molecules; 0.05 eV in the final-state part alone) and 0.15 eV for Al (6%; 6 molecules; 0.09 eV in the final-state part alone). In tests on a few insulators and semiconductors, a line moved by 0.03 eV on average and 0.16 at most with the holes twice as far apart, at the same coverage (21 holes, in PBEsol); by 0.03 eV on average and 0.10 at most with a thicker slab (9 holes, in PBEsol); by 0.01 eV on average and 0.08 at most with a finer k-mesh (15 holes, in PBEsol); by 0.03 eV on average and 0.13 at most with a cutoff of 600 eV and exact projectors (9 holes, in r²SCAN). Between our thin slabs of one compound, the distance of the substrate's own lines from each other varies by up to about 0.4 eV (0.7 in SrTiO₃). No shift of a surface species from a free molecule was checked against measurements, and such a one also has the error of the face's vacuum level. The lines are for this coverage, and include the field of the species in the other cells. In three PBEsol tests outside metals, a quarter of the coverage moved a line by 0.14 to 0.37 eV, or 14 to 27% of the species' change to the vacuum level. A line also depends on its structure: bonds 0.02 Å shorter moved one molecule's Hf 4f by 0.22 eV.", "substrate": {"about": "Its own lines are of a hole on one atom near the clean slab's middle, which is only 5 Å under its outermost atoms, moved by their initial-state shifts to the mean of that element's atoms there.", "binding_energy_eV": {"Al 2p3/2": {"r²SCAN": 79.2, "HSE06": 79.16, "PBEsol": 78.93}, "O 1s": {"r²SCAN": 536.03, "HSE06": 535.99, "PBEsol": 536.04}}, "standard_deviation_of_those_atoms'_levels_in_r²SCAN_eV": {"Al": 0.38, "O": 0.44}, "electronic_permittivity_in_the_slab's_middle_in_r²SCAN": 2.8, "change_of_the_vacuum_level_from_the_clean_face's_in_r²SCAN_eV": -0.11}, "lines": [{"line": "O 1s", "atom": "O1", "which_is": "O in H2O2 (which has no bond to the surface), bonded to H and O", "atoms_like_it_with_itself": 2, "bond_lengths_ang": {"H": [1.0], "O": [1.46]}, "hydrogen_bonds": ["accepted from O, 2.17 Å from the H", "donated to O, 1.63 Å from the H"], "height_over_the_clean_face's_outermost_heavy_atom_ang": -1.0, "doubt": "Its energy was slow to settle, probably as electrons drifted into a level that the hole pulls down. So every functional's value may include some or all of that transfer, and a measured line may be split, or lie higher. ", "binding_energy_eV": {"r²SCAN": 538.59, "HSE06": 538.65, "PBEsol": 538.57}, "shifts": [{"from": "the substrate's own line", "eV": {"r²SCAN": 2.56, "HSE06": 2.66, "PBEsol": 2.52}, "initial-state_part_in_r²SCAN_eV": 2.06, "final-state_part_in_r²SCAN_eV": 0.5}, {"from": "free H2O2's O bonded to H and O", "eV": {"r²SCAN": -2.28, "HSE06": -2.24, "PBEsol": -2.4}, "initial-state_part_in_r²SCAN_eV": -0.26, "final-state_part_in_r²SCAN_eV": -2.02}], "in_r²SCAN": {"bader_charge_without_and_with_the_hole_e": [-0.71, -0.4], "species'_gain_of_bader_electrons_with_the_hole": 0.25, "correction_for_the_hole's_images_already_included_eV": 2.82}}], "agreement_of_the_functionals": {"shifts_whose_sign_they_agree_on": 2, "shifts_whose_sign_they_disagree_on": 0, "their_mean_span": "0.15 eV, or 6% of the shifts' mean size"}, "clean_face's_top_atoms'_binding_energies_in_r²SCAN_eV": ["O bonded to H and 2 Al, 1.3 Å deep: 537.32", "O bonded to H and 2 Al, 2.4 Å deep: 537.54", "O bonded to H and Al, 0.0 Å deep: 536.31", "O bonded to H and Al, 0.5 Å deep: 537.19", "O bonded to H and 3 Al, 2.9 Å deep: 537.35", "O bonded to 3 Al, 2.8 Å deep: 535.97", "O bonded to 3 Al, 2.8 Å deep: 536.76", "O bonded to 2 Al, 2.5 Å deep: 535.84"], "structure": {"about": "In Å, with z along the outward normal. The atoms with lines are numbered, and the rest of the species and the slab's nearest atoms follow.", "cell_ang": [[10.363, 0.0, 0.0], [-0.074, 10.699, 0.0], [0.0, 0.0, 22.0]], "atoms": ["O1 0.00 0.00 0.00", "O -0.52 -1.22 0.62", "H 0.33 -1.74 0.74", "H -0.57 0.68 0.47", "O -1.79 1.70 0.86", "O 1.55 -2.78 0.35", "H -0.85 -2.58 -0.59", "H 1.47 -3.55 0.92", "H 1.85 -0.86 -0.72", "H -1.51 2.52 1.28", "H -2.67 -1.77 0.96", "O -0.58 -3.34 -1.14", "Al 1.28 -3.08 -1.41", "Al -2.86 1.78 -0.53", "H -0.39 2.52 -1.64", "O -2.64 0.19 -1.42", "Al -1.20 0.46 -2.58", "O 2.13 -1.30 -1.54", "O -1.34 2.19 -1.96", "O -3.47 -1.98 0.46", "O -0.66 -1.22 -2.78", "O 0.67 0.73 -3.04", "O 0.99 3.01 -1.51"]}, "run_times": ["the ground state of a slab in VASP, in PBEsol and then r²SCAN and then HSE06, with its answer to a field (115 atoms): 660 s on 16 vCPUs (Intel Xeon).", "a core hole of a slab in VASP, in PBEsol and then r²SCAN and then HSE06 (115 atoms): 931 s on 16 vCPUs (AMD EPYC)."]}